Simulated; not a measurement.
{"formula": "Rb2ZnBr4", "space_group": "Pnma", "property": "band gap", "method": {"name": "HSE06, without phonons or spin–orbit coupling, but for the values that name the coupling", "program": "dft"}, "values": {"band_gap_eV": 4.96, "gap_type": "direct", "valence_top_at": "Γ", "conduction_bottom_at": "Γ", "least_direct_gap_eV": 4.96, "band_gap_with_spin_orbit_eV": 4.87}, "structure": {"cell": {"a": 9.66, "b": 7.488, "c": 13.178}, "sites": [["Rb", "4c", 0.0207, 0.25, 0.1707], ["Rb", "4c", 0.3778, 0.25, 0.9163], ["Zn", "4c", 0.2741, 0.25, 0.5763], ["Br", "4c", 0.0205, 0.25, 0.9082], ["Br", "4c", 0.1849, 0.25, 0.4055], ["Br", "8d", 0.1746, 0.5079, 0.6548]], "relaxed_in": "r²SCAN+rVV10", "starting_structure": "a calculated one from the Materials Project"}, "ground_state": {"method": "r²SCAN+rVV10", "program": "dft", "energy_above_hull_meV_per_atom": 0, "band_gap_eV": 4.3, "magnetic_order": "none"}, "notes_on_the_results": {"notes": ["The gap with spin–orbit coupling is HSE06's, less the 0.09 eV that the coupling takes from the gap in r²SCAN on this structure.", "The remaining notes are on the crystal's structure and ground state.", "The crystal's relaxation began in space group Pna2_1 with 28 atoms in the primitive cell, and ended within 0.03 Å of the higher symmetry of space group Pnma."], "on_the_method": {"known_error": "In our tests on ten ionic halides to which it gave 4 to 6 eV, HSE06 was 1.1 to 2.6 eV narrower than the measured band gap."}}, "run_times": {"this_property": ["HSE06 single point with band energies (28 atoms, 8 k-points, bands at 4 k-points): 34 s on 32 vCPUs (AMD EPYC).", "r²SCAN single point (28 atoms, 12 k-points): 26 s on 4 vCPUs (AMD EPYC).", "r²SCAN single point (28 atoms, 54 k-points): 21 s on 16 vCPUs (AMD EPYC).", "r²SCAN single point with band energies (28 atoms, 12 k-points, bands at 47 k-points): 35 s on 16 vCPUs (AMD EPYC).", "r²SCAN single point with band energies (28 atoms, 12 k-points, bands at 4 k-points): 29 s on 4 vCPUs (AMD EPYC).", "r²SCAN+SOC single point with band energies (28 atoms, 12 k-points, with a search for the band edges over many further k-points): 38 s on 16 vCPUs (AMD EPYC).", "Together these used 47 vCPU-minutes.", "Of these, the runs added for a study of the band edges with spin–orbit coupling (methods run: r²SCAN, r²SCAN+SOC) used 29 vCPU-minutes.", "A calculation may also rest on runs that weren't added for it."]}}